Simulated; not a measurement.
{"formula": "TlFe2AuI8", "space_group": "C2/m", "property": "magnetic ground state among collinear orders", "method": {"name": "r²SCAN+U+rVV10 (U = 2.5 eV on Fe)", "program": "dft", "known_error": "On oxides and halides with a U in our tests, it told rightly whether a magnet has a net moment or is an antiferromagnet in 158 of 184, missed measured ordered moments by 0.3 μB on average, and gave an order to 10 of 11 that really have none. Its competing phases and elements may have used any of our builds. Put on one zero, their energies agreed within 0.13 meV per atom in nine of ten, but about one magnetic run in fifty ended in another state."}, "notes": ["The moments are spins alone, and a site's is that within a sphere whose radius is about 0.4 of its atom's shortest bond.", "A label such as I1 counts that element's sites, in the structure's order.", "The values with spin–orbit coupling rest on a further run, with no atom moved and the spins started along c. All the others leave it out.", "In our tests on five chlorides and bromides, the gap in r²SCAN with a U was up to 1.5 eV too narrow."], "caution": "Some of these results are doubtful; see the notes after them.", "values": {"magnetic_order": "antiferromagnetic", "kind_of_order_is_decided_in_this_method": true, "net_moment_μB_per_formula_unit": 0.0, "site_moments_μB": {"Fe": [3.76, -3.76], "Au": [0.06, -0.06], "I1": [0.06, -0.06], "I2": [0.1, -0.1], "I3": [0.1, -0.1]}, "with_spin_orbit": {"sizes_of_spin_moments_μB": {"Fe": 3.73}}, "without_it_on_the_same_k_points": {"sizes_of_spin_moments_μB": {"Fe": 3.76}}, "list_of_orders": [{"order": "the ground state's order (spins opposed in none of the Fe–Fe pairs at 5.67 Å, all at 5.75 Å and all at 6.72 Å)", "energy_meV_per_magnetic_atom": -31}, {"order": "spins opposed in all of the Fe–Fe pairs at 5.67 Å, all at 5.75 Å and all at 6.72 Å", "energy_meV_per_magnetic_atom": -30}, {"order": "spins opposed in none of the Fe–Fe pairs at 5.67 Å, none at 5.75 Å and all at 6.72 Å", "energy_meV_per_magnetic_atom": -27}, {"order": "spins opposed in all of the Fe–Fe pairs at 5.67 Å, none at 5.75 Å and all at 6.72 Å", "energy_meV_per_magnetic_atom": -26}, {"order": "parallel spins", "energy_meV_per_magnetic_atom": 0}]}, "structure": {"cell": {"a": 11.28, "b": 8.462, "c": 9.977, "beta": 96.46}, "sites": [["Tl", "2a", 0, 0, 0], ["Fe", "4i", 0.3802, 0, 0.7299], ["Au", "2c", 0, 0, 0.5], ["I", "4i", 0.242, 0, 0.5037], ["I", "4i", 0.2956, 0, 0.9556], ["I", "8j", -0.017, 0.2571, 0.2759]], "relaxed_in": "r²SCAN+U+rVV10 (U = 2.5 eV on Fe)", "starting_structure": "a calculated one from the Alexandria database"}, "ground_state": {"method": "r²SCAN+U+rVV10", "program": "dft", "energy_above_hull_meV_per_atom": 130}, "notes_on_the_results": {"notes": ["By their coarse meshes of k-points, the list's energies can be several meV off.", "The crystal's relaxation moved far from the starting structure.", "Spins are parallel out to 5.58 Å, and opposed in all of the Fe–Fe pairs at 5.75 Å and in all at 6.67 Å.", "This is the lowest state found from 18 collinear starts. The list's distances and energies, per Fe, are from rougher runs with fewer k-points, on the structure relaxed from parallel spins. With the two compared states relaxed and with the full k-points, this state lies 36 meV per Fe below parallel spins. The list leaves out further states, from −25 up.", "The electrons with a U may settle in several states, and this is the lowest that a search found in this cell.", "The ground state's band edges weren't searched for again with spin–orbit coupling, so its gap with that may be too wide."]}}